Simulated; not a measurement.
{"formula": "CoPS", "space_group": "Pbca", "property": "band gap under pressure", "method": {"name": "r²SCAN, from cells of slightly less and more volume with the shape and atoms relaxed, at 0 K", "program": "dft", "known_error": "In our tests of r²SCAN on nine mostly stiff crystals without moments, the gap's dE/d ln V was on average 1.0 eV from the measured one and its dE/dP 7 meV per GPa, though a soft crystal's error per GPa can be many times that."}, "notes": ["The remaining notes are on the crystal's structure and ground state.", "The gap in r²SCAN is typically 20 to 30% too narrow, by our tests."], "caution": "Some of these results are doubtful; see the notes after them.", "values": {"gap_slope_with_pressure_meV_per_GPa": 4.4, "gap_slope_with_log_volume_eV": -0.67, "least_direct_gap_slope_with_log_volume_eV": -0.95, "hydrostatic_bulk_modulus_GPa": 153}, "structure": {"cell": {"a": 5.404, "b": 5.462, "c": 10.826}, "sites": [["Co", "8c", 0.0051, 0.1845, 0.1256], ["P", "8c", 0.1204, 0.6862, 0.5684], ["S", "8c", 0.1156, 0.0767, 0.3233]], "relaxed_in": "r²SCAN", "starting_structure": "a guess, made by putting other elements into another crystal's structure, and relaxing or resizing it with learned potentials"}, "ground_state": {"method": "r²SCAN", "program": "dft", "energy_above_hull_meV_per_atom": 0, "band_gap_eV": 1.21, "magnetic_order": "none"}, "notes_on_the_results": {"notes": ["With 2% less and more volume (steps of 0.02 in ln V), and the shape and atoms relaxed, the pressure changes by +3.22 and −2.91 GPa, which is a bulk modulus of 153 GPa. Each 1% of volume changes a by 0.31%, b by 0.36% and c by 0.34%.", "The r²SCAN gap changes by +13 meV when squeezed and by −14 meV when stretched, so dE/d ln V is −0.67 eV and dE/dP is 4.4 meV per GPa.", "The least direct gap changes by +18 meV when squeezed and by −19 meV when stretched, so its dE/d ln V is −0.95 eV and its dE/dP is 6.2 meV per GPa.", "A slope of under 1 eV in the volume is within the method's error, so even its sign is unsure."]}, "run_times": {"this_property": ["r²SCAN relaxation in a fixed cell, 6 runs (24 atoms, 144 k-points): from 14 s (1 step) to 29 s (4 steps) on 16 vCPUs (AMD EPYC), summing to 2.2 min.", "r²SCAN single point with band energies, 3 runs (24 atoms, 36 k-points, bands at 25 k-points): 7 to 9 s each on 16 vCPUs (AMD EPYC), summing to 25 s.", "Together these used 42 vCPU-minutes."]}}